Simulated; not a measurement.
{"material": "amorphous Sb₁₂Ge₁₁As₆Te₇₁", "family": "selector and phase-change alloys", "design": {"base": "Te", "second": "Sb", "second_percent": 12, "third": "As", "third_percent": 6, "fourth": "Ge", "fourth_percent": 11}, "nominal_atomic_percent": {"As": 6.0, "Ge": 11.0, "Sb": 12.0, "Te": 71.0}, "method": "One cell of this glass, which learned potentials quenched from the melt and DFT then relaxed. One cell's values scatter about the glass's. The melts were cooled under a load, which was chosen to bring six trial glasses near their measured densities. So fast a quench leaves more disorder than a real glass has, and the composition may really crystallise or unmix. VASP then calculated the cells in r²SCAN+rVV10 at one k-point, without spin. A learned potential proposes how the ions follow a strain or a field, and directions in which it slides are pinned. That can leave one cell's modulus a fifth too high. The moduli are Voigt's averages, an upper bound. Neighbours are counted within 0.4 Å of the sum of their covalent radii but not across four-membered rings, and their means are over the atoms. The mean bond length averages each kind of bond's median. The formation energy is from the elements' crystals and molecules, with no correction. The electrons' responses are plain r²SCAN's. The spectrum is of independent electrons on a finer mesh, with the empty bands raised by HSE06's shift. Tauc's line is fitted where α is 100,000 to 400,000 per cm. The index is at 1550 nm, from that spectrum alone. The index leaves out the defects' absorption, below the Tauc gap or under 0.25 eV in r²SCAN. A nearly gapless cell's index can be a fifth from the others'.", "check_against_measurements": {"summary": "Against measurements on chalcogenide films and glasses, this method's mean error, and its root-mean-square error in a change, were: density 3% low and 4% (32 cases, and 1 with no value); Young's modulus 14% low and 20% (32 cases); index 7% high and 11% (18 cases); dielectric constant κ 4% high and 24% (8 cases, and 2 with no value); Tauc gap 22% low and 29% (27 cases). Over amorphous materials of all sorts, they were 1% high and 2% for 50 bond lengths, and 1% high and 13% for 53 coordination numbers. Between like materials the Tauc gap did no better than predicting no change. There were too few cases to judge dielectric constant κ. No formation energy or thermal conductivity was compared.", "properties": {"density": {"bar": "met", "least_change_taken_as_resolved": "10%"}, "Young's modulus": {"bar": "missed, with an error in a change of 20%, against a bar of 13% and 44% for predicting no change", "least_change_taken_as_resolved": "22%"}, "refractive index": {"bar": "missed, with an error in a change of 11%, against a bar of 3.5% and 22% for predicting no change", "least_change_taken_as_resolved": "13%"}, "mean bond length": {"bar": "missed, with an error in a change of 2.7% among films, against a bar of 2% and 22% for predicting no change", "least_change_taken_as_resolved": "4%"}, "mean coordination number": {"bar": "missed, with an error in a change of 13% (15% among films), against a bar of 10% and 69% for predicting no change", "least_change_taken_as_resolved": "17%"}}, "failed": {"Tauc gap, between like materials": "an error in a change of 29%, against a bar of 9% and 24% for predicting no change"}}, "atoms_in_the_cell": {"As": 6, "Ge": 11, "Sb": 12, "Te": 71}, "density_g_per_cm3": 5.503, "youngs_modulus_gpa": 18.074, "mean_coordination": 2.4, "mean_bond_length_angstrom": 2.739, "formation_energy_ev_per_atom": 0.052, "bulk_modulus_gpa": 15.059, "shear_modulus_gpa": 6.952, "failures": [], "structure_from_the_learned_potential": {"cubic_cell_side_angstrom": 15.001, "positions_angstrom": {"As": [[6.214, 7.629, 6.297], [10.061, 7.812, 10.828], [12.02, 12.092, 5.893], [8.195, 14.442, 5.663], [7.631, 13.733, 1.894], [4.612, 6.341, 4.924]], "Ge": [[1.023, 6.823, 12.969], [4.575, 9.475, 6.641], [12.336, 6.231, 4.943], [4.054, 2.733, 3.872], [6.453, 1.335, 10.312], [12.829, 4.115, 11.457], [9.224, 4.08, 10.295], [7.74, 7.656, 10.096], [4.711, 12.165, 14.858], [1.284, 7.206, 5.362], [10.23, 5.92, 1.641]], "Sb": [[14.128, 0.615, 6.138], [14.495, 0.602, 10.796], [2.312, 8.479, 1.881], [13.857, 3.925, 2.431], [10.096, 0.771, 8.533], [3.818, 14.265, 11.719], [3.131, 0.366, 1.278], [13.781, 1.023, 14.92], [14.776, 13.195, 2.757], [1.012, 12.143, 14.106], [8.352, 13.87, 12.894], [0.9, 6.926, 9.372]], "Te": [[6.348, 13.712, 10.367], [10.455, 10.101, 7.773], [8.979, 13.147, 7.848], [12.134, 1.413, 12.279], [6.435, 7.888, 12.344], [2.128, 13.739, 9.378], [3.911, 3.117, 1.326], [13.251, 13.174, 0.303], [10.757, 10.789, 11.225], [3.211, 2.493, 7.736], [7.409, 2.004, 8.007], [11.546, 3.754, 8.913], [6.983, 4.139, 14.269], [14.49, 11.452, 6.559], [8.964, 12.629, 3.964], [12.592, 6.806, 2.354], [8.296, 2.193, 12.007], [7.382, 1.215, 2.876], [10.135, 5.648, 12.235], [14.325, 10.321, 2.911], [2.374, 9.571, 5.193], [9.735, 14.143, 0.434], [5.394, 11.736, 5.615], [5.454, 14.686, 14.574], [12.232, 9.741, 13.391], [1.202, 9.692, 8.97], [14.494, 3.715, 7.915], [5.378, 5.278, 12.362], [11.649, 2.067, 1.919], [4.162, 2.22, 11.131], [1.45, 4.68, 14.378], [12.945, 3.739, 5.244], [12.97, 14.514, 8.478], [12.465, 14.179, 4.166], [2.888, 12.005, 1.722], [10.117, 1.33, 5.752], [13.868, 6.912, 11.42], [11.79, 10.298, 3.966], [6.922, 10.852, 0.437], [9.092, 4.712, 3.592], [9.833, 6.328, 5.78], [10.712, 9.931, 0.637], [1.868, 2.531, 5.273], [3.581, 11.323, 12.676], [13.697, 4.365, 14.42], [8.821, 7.864, 0.581], [10.388, 3.749, 0.088], [5.602, 10.205, 3.324], [10.91, 13.564, 11.572], [7.739, 11.062, 12.791], [4.098, 14.911, 7.753], [6.143, 5.982, 1.447], [7.64, 8.554, 4.331], [11.321, 7.504, 8.521], [4.174, 7.373, 0.043], [7.367, 5.366, 8.903], [2.93, 5.997, 6.992], [13.937, 7.75, 6.365], [14.686, 12.523, 11.454], [0.459, 8.76, 14.706], [4.968, 0.258, 3.879], [7.367, 9.898, 8.804], [1.422, 5.986, 3.042], [4.496, 9.828, 9.199], [0.322, 1.326, 2.5], [0.42, 3.355, 10.598], [1.074, 13.545, 5.729], [1.411, 0.047, 13.638], [2.961, 7.265, 11.3], [5.858, 4.078, 5.168], [13.596, 10.409, 10.035]]}}, "structure_relaxed_by_dft": {"cubic_cell_side_angstrom": 15.257, "positions_angstrom": {"As": [[6.201, 7.756, 6.345], [10.287, 8.338, 11.015], [11.789, 12.288, 5.815], [8.272, 14.76, 5.813], [7.747, 13.91, 2.049], [4.559, 6.57, 4.922]], "Ge": [[1.08, 7.088, 13.444], [4.53, 9.622, 6.671], [12.621, 6.033, 4.853], [4.016, 2.793, 3.73], [6.684, 1.662, 10.383], [13.548, 4.015, 11.012], [9.643, 4.581, 10.511], [7.968, 8.023, 10.255], [4.876, 12.296, 15.152], [1.238, 7.259, 5.409], [10.22, 5.754, 1.747]], "Sb": [[14.569, 0.381, 6.27], [14.771, 0.583, 10.907], [2.264, 8.754, 1.925], [14.24, 3.817, 2.149], [10.065, 0.998, 8.598], [4.049, 14.815, 11.926], [3.164, 0.109, 1.29], [14.214, 0.436, 0.092], [15.175, 12.978, 3.142], [1.204, 12.121, 14.356], [8.598, 14.437, 13.404], [1.093, 6.771, 9.795]], "Te": [[6.521, 14.302, 10.571], [10.738, 10.611, 8.194], [9.069, 13.63, 8.088], [12.614, 2.01, 12.388], [6.609, 8.252, 12.476], [2.247, 14.191, 9.663], [3.911, 2.858, 1.119], [13.686, 12.943, 0.63], [11.038, 11.298, 11.69], [3.419, 2.617, 7.563], [7.49, 2.268, 7.992], [11.897, 4.201, 8.948], [6.96, 4.45, 14.413], [13.855, 11.693, 7.303], [8.929, 12.773, 4.196], [12.683, 6.584, 2.224], [8.561, 2.613, 12.016], [7.523, 1.172, 2.973], [10.411, 6.182, 12.46], [14.515, 10.228, 3.605], [2.177, 9.722, 5.403], [9.94, 14.087, 0.637], [5.382, 11.778, 5.483], [5.577, 14.85, 14.992], [12.322, 9.827, 13.761], [0.62, 9.304, 8.688], [14.654, 3.612, 7.41], [5.47, 5.733, 12.522], [11.915, 2.154, 1.783], [4.353, 2.443, 11.199], [1.974, 5.054, 14.838], [12.979, 3.444, 5.174], [13.129, 15.09, 8.686], [12.823, 14.241, 4.268], [3.072, 12.018, 1.77], [10.286, 1.239, 5.77], [14.172, 6.601, 11.788], [11.794, 10.528, 3.839], [7.159, 11.063, 0.381], [9.461, 4.526, 3.911], [10.204, 6.376, 5.806], [10.713, 9.722, 0.743], [1.869, 2.826, 5.253], [3.74, 11.666, 12.892], [14.805, 3.753, 14.572], [8.801, 7.719, 0.716], [10.283, 3.662, 0.111], [5.601, 10.183, 3.245], [11.096, 14.079, 11.965], [7.664, 11.759, 13.019], [3.88, 15.171, 7.64], [5.719, 5.984, 1.424], [7.655, 8.625, 4.358], [11.616, 8.016, 8.766], [4.273, 7.942, 0.03], [7.733, 5.723, 9.06], [2.988, 6.141, 7.051], [14.094, 7.503, 6.434], [15.13, 12.507, 11.748], [0.254, 8.999, 15.107], [5.102, 0.409, 4.09], [7.386, 10.198, 8.883], [1.401, 6.176, 3.01], [4.587, 10.206, 9.203], [0.258, 1.084, 2.548], [0.66, 3.143, 10.279], [0.791, 13.153, 6.278], [1.535, 15.139, 14.035], [2.788, 7.965, 11.679], [5.915, 4.337, 4.684], [13.981, 10.254, 10.64]]}}, "run_times": ["melt and quench on a learned NEP in LAMMPS, and an anneal on PET-MAD-S 1.6, 6 runs (100 atoms): 722 to 868 s each on 4 vCPUs (Intel Xeon).", "r²SCAN+rVV10 relaxation in VASP, 6 runs (100 atoms): 701 to 1,724 s each on 16 vCPUs (AMD EPYC, Intel Xeon).", "a step, with no result, 4 runs: 74 to 10,096 s each on 16 vCPUs (AMD EPYC, Intel Xeon).", "r²SCAN+rVV10 elastic constants in VASP, 6 runs (100 atoms): 786 to 1,957 s each on 16 vCPUs (AMD EPYC, Intel Xeon).", "HSE06 levels in VASP, 4 runs (100 atoms): 189 to 284 s each on 16 vCPUs (AMD EPYC, Intel Xeon).", "r²SCAN optical spectrum in VASP, 4 runs (100 atoms): 353 to 804 s each on 16 vCPUs (AMD EPYC, Intel Xeon)."]}